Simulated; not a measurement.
{"formula": "KHgInCl6", "space_group": "P-31c", "property": "electric field gradients and quadrupole couplings", "method": {"name": "r²SCAN+rVV10", "program": "dft", "known_error": "These runs use's own PAW data, which differ from the ground state's."}, "notes": ["The gradients are for atoms at rest. Vzz is the tensor's principal value of largest size. A coupling is the size of eQVzz/h, for the isotope's tabulated quadrupole moment Q (Stone, IAEA, INDC(NDS)-0833, 2021).", "Spin–orbit coupling is left out, which can move the gradients at and beside Hg and In. In our tests it moved some heavy elements' by next to nothing, and Bi's in Bi₂Se₃ by over half.", "We haven't compared a gradient at Hg with measurement, so the known error doesn't cover it.", "The remaining notes are on the crystal's structure and ground state.", "The gap of a halide in r²SCAN+rVV10 is typically 25 to 35% too narrow, by our tests."], "structure": {"cell": {"a": 6.745, "c": 13.17}, "sites": [["K", "2b", 0, 0, 0], ["Hg", "2c", "1/3", "2/3", 0.25], ["In", "2d", "2/3", "1/3", 0.25], ["Cl", "12i", 0.0162, 0.377, 0.6376]], "relaxed_in": "r²SCAN+rVV10", "starting_structure": "a calculated one from the Alexandria database"}, "values": {"sites": {"K": {"Vzz_1e21_V_per_m2": -0.42, "asymmetry": 0.0, "isotope": "39K", "quadrupole_coupling_size_MHz": 0.61, "highest_NQR_line_MHz": 0.305}, "Hg": {"Vzz_1e21_V_per_m2": 2.69, "asymmetry": 0.0, "Vzz_axis": "along c", "isotope": "201Hg", "quadrupole_coupling_size_MHz": 25.2, "highest_NQR_line_MHz": 12.6}, "In": {"Vzz_1e21_V_per_m2": -0.36, "asymmetry": 0.0, "isotope": "115In", "quadrupole_coupling_size_MHz": 6.79, "highest_NQR_line_MHz": 1.13}, "Cl": {"Vzz_1e21_V_per_m2": -10.9, "asymmetry": 0.64, "isotope": "35Cl", "quadrupole_coupling_size_MHz": 21.4, "highest_NQR_line_MHz": 11.4}}}, "ground_state": {"method": "r²SCAN+rVV10", "program": "dft", "energy_above_hull_meV_per_atom": 16, "magnetic_order": "none"}, "run_times": {"this_property": ["r²SCAN+rVV10 single point with electric field gradients (18 atoms, 75 k-points): 19 s on 4 vCPUs (Intel Xeon)."]}}